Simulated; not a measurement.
{"formula": "RbCd4As3", "space_group": "R-3m", "property": "Seebeck coefficient against doping and temperature", "of": {"carriers": "electrons"}, "method": {"name": "Boltzmann equation at a constant relaxation time, on r²SCAN's bands with spin–orbit coupling and without rVV10", "program": "The DFT code and BoltzTraP2 26.3.1", "known_error": "In our tests on six undoped semimetals at 300 K, it had the wrong sign in four, and missed the measured coefficients by 9 to 177 μV/K. In later tests with the DFT code on ScAs and WSi₂, whose bands overlap by over 1 eV, it had the right signs, and missed their small coefficients by up to 7 μV/K. In our tests on 18 doped crystals with gaps under 1 eV in r²SCAN, it missed 76 measured coefficients by 24 μV/K in the median, and nine in ten by under 100. Our checks add no k-points between the lines that a note describes, so a value can occasionally be off by several times what they show, above all where many bands cross near an edge, as in a supercell."}, "notes": ["The undoped values hang on the gap, and the coefficient above all on the assumption that electrons and holes have the same relaxation time.", "Each mass is that of one parabolic band with as many electrons and the same conductivity or Seebeck coefficient. Those are of the electrons alone, and count the undoped crystal's own among them.", "While one sign of carrier conducts, the coefficient depends on how the relaxation time changes with energy, and not on its length. The second set of values has scattering in proportion to the density of states, which in doped crystals missed measurements by more, nearly always falling short, and sometimes had the wrong sign.", "Doping only moves the Fermi level in the static crystal's bands, which is crude at 10²¹ per cm³. Phonon drag and polarons are left out, and whether the crystal can be so doped or so heated isn't calculated.", "The remaining notes are on the crystal's structure and ground state.", "A real form can lie above another if it is made at high pressure or temperature. DFT can also misrank two forms, as r²SCAN puts rutile above anatase, and hcp Co above bcc."], "caution": "Some of these results are doubtful; see the notes after them.", "structure": {"cell": {"a": 4.483, "c": 36.836}, "sites": [["Rb", "3a", 0, 0, 0], ["Cd", "6c", 0, 0, 0.1976], ["Cd", "6c", 0, 0, 0.4134], ["As", "3b", 0, 0, 0.5], ["As", "6c", 0, 0, 0.2695]], "relaxed_in": "r²SCAN+rVV10", "starting_structure": "a measured one from the Crystallography Open Database"}, "values": {"net_doping_per_cm3": [1e+18, 1e+19, 1e+20, 1e+21], "seebeck_coefficient_microvolt_per_K": {"300 K": [-103, -121, -19, null], "600 K": [-80, -92, -44, null], "900 K": [-69, -77, -80, null]}, "seebeck_coefficient_with_scattering_by_density_of_states_microvolt_per_K": {"300 K": [-156, -129, -8, null], "600 K": [-135, -122, -16, null], "900 K": [-113, -105, -27, null]}, "seebeck_coefficient_by_axis_microvolt_per_K": {"a": {"300 K": [-112, -123, -19, null], "600 K": [-86, -96, -44, null], "900 K": [-73, -80, -79, null]}, "c": {"300 K": [187, null, null, null], "600 K": [174, 151, null, null], "900 K": [139, 116, null, null]}}, "conductivity_over_relaxation_time_1e18_per_ohm_m_s": {"300 K": [1.5, 2.6, 16, null], "600 K": [4.1, 4.7, 16, null], "900 K": [6.7, 7.2, 15, null]}, "conductivity_over_relaxation_time_by_axis_1e18_per_ohm_m_s": {"a": {"300 K": [2.2, 3.8, 24, null], "600 K": [6.0, 6.9, 23, null], "900 K": [9.9, 11, 22, null]}, "c": {"300 K": [0.13, 0.085, null, null], "600 K": [0.26, 0.22, null, null], "900 K": [0.39, 0.36, null, null]}}, "undoped_seebeck_coefficient_microvolt_per_K": {"300 K": -95, "600 K": -78, "900 K": -68}, "undoped_seebeck_coefficient_with_scattering_by_density_of_states_microvolt_per_K": {"300 K": -157, "600 K": -137, "900 K": -114}, "undoped_seebeck_coefficient_by_axis_microvolt_per_K": {"a": {"300 K": -104, "600 K": -84, "900 K": -72}, "c": {"300 K": 192, "600 K": 176, "900 K": 141}}, "undoped_conductivity_over_relaxation_time_1e18_per_ohm_m_s": {"300 K": 1.4, "600 K": 4.0, "900 K": 6.7}, "undoped_conductivity_over_relaxation_time_by_axis_1e18_per_ohm_m_s": {"a": {"300 K": 2.1, "600 K": 5.9, "900 K": 9.8}, "c": {"300 K": 0.14, "600 K": 0.27, "900 K": 0.39}}, "undoped_carriers_of_each_sign_per_cm3": {"300 K": 5.1e+18, "600 K": 1.6e+19, "900 K": 3.1e+19}, "fermi_level_above_the_conduction_band_bottom_eV": {"300 K": [0.02, 0.05, 0.32, null], "600 K": [0.05, 0.07, 0.31, null], "900 K": [0.08, 0.1, 0.29, null]}, "conductivity_mass_in_electron_masses": {"300 K": [0.13, 0.13, 0.18, null], "600 K": [0.14, 0.14, 0.18, null], "900 K": [0.16, 0.16, 0.19, null]}, "seebeck_mass_in_electron_masses": {"300 K": [0.3, 0.29, 0.14, null], "600 K": [0.22, 0.22, 0.16, null], "900 K": [0.2, 0.2, 0.21, null]}, "highest_power_factor_over_relaxation_time_1e10_W_per_m_K2_s": {"300 K": 3.9, "600 K": 11, "900 K": 30}, "doping_at_that_power_factor_per_cm3": {"300 K": 1e+19, "600 K": 2e+20, "900 K": 3e+20}, "seebeck_coefficient_at_that_power_factor_microvolt_per_K": {"300 K": -108, "600 K": -64, "900 K": -98}, "gap_of_these_bands_eV": 0.01}, "ground_state": {"method": "r²SCAN+rVV10", "program": "dft", "energy_above_hull_meV_per_atom": 6, "magnetic_order": "none"}, "notes_on_the_results": {"notes": ["The undoped crystal's own electrons and holes change the coefficient by 10 μV/K or more up to 10¹⁹ per cm³ at 300 K, up to 10¹⁹ at 600 K and up to 10¹⁹ at 900 K, and the second set's often at heavier doping and lower temperature too. Those values hang on the gap, and on giving electrons and holes the same relaxation time. r²SCAN usually makes a gap too narrow.", "The bands have a gap of 0.01 eV, against a gap or overlap of under 0.05 eV without spin–orbit coupling. A narrow gap or an overlap can change much with the method, and these results with it.", "The sums count the calculated bands' states within 1.2 eV of the band edges, with BoltzTraP2's limit on the Fermi function's argument (fd._FD_XMAX) set to 60. For the second set, our script finds the mean squared velocity at each energy in bins of 0.005 meV, on up to eight randomly shifted k-meshes.", "BoltzTraP2 interpolated the bands from 935 k-points that symmetry leaves distinct, and misses further points near the edges by about 1 meV. The crystal's lattice planes lie up to 12.3 Å apart, so each k-point near a band edge was put on a line of 16 across the zone, at right angles to those planes. As a check, the sums were repeated with lines of half as many, and with a Fourier series that is smoother from one line to the next, and on a coarser mesh of the interpolated bands, each time with other random shifts. That changes the given tables of Seebeck coefficients and conductivities by 5% or less, with a coefficient's size taken as at least 86 μV/K and at most 500. Any that it changes by over 5%, or doesn't give, is null, as is an axis's coefficient wherever its conductivity is. So is any mass or power factor that rests on one, or itself changes by over 10%, or whose best doping isn't settled.", "If the real crystal has a gap, even HSE06 may leave it too narrow or closed, since the structure was relaxed without one, which can move the bonds that set it.", "A Seebeck coefficient is also null where the Fermi level would lie over 0.5 eV beyond the gap, which wasn't calculated.", "The values without an axis are for grains of all orientations side by side. It can conduct under 5% as well along c as it does at best, so the coefficient there is of little use, and a few carriers of the other sign can set it.", "The highest power factor is sought among the dopings of 10¹⁷ to 10²¹ per cm³ that give the coefficient the carriers' own sign, and leave the Fermi level within 0.5 eV of the gap. At 600 and 900 K it is still rising at one of those limits. At 600 and 900 K its coefficient is under 100 μV/K in size, so the carriers' own conduction of heat would leave a poor thermoelectric.", "The remaining notes are on the crystal's structure and ground state.", "The crystal lies 6 meV per atom above another structure of this formula, one from our own calculations in space group Cmcm.", "The ground state's bands, in r²SCAN+rVV10, touch or overlap only slightly, and that functional can close a real gap."]}, "run_times": {"this_property": ["r²SCAN single point, 2 runs (8 atoms): 5 s (50 k-points) and 14 s (432 k-points) on 4 vCPUs (AMD EPYC).", "r²SCAN single point with band energies, 2 runs (8 atoms, 338 k-points): 13 s (bands at 111 k-points) and 16 s (bands at 438 k-points) on 16 vCPUs (AMD EPYC).", "r²SCAN single point with band energies, 2 runs (8 atoms, 338 k-points): 9 s (bands at 6 k-points) and 14 s (bands at 10 k-points) on 4 vCPUs (AMD EPYC).", "r²SCAN+SOC single point with band energies, 4 runs (8 atoms, 338 k-points): from 14 s (bands at 24 k-points) to 22 s (bands at 85 k-points) on 16 vCPUs (AMD EPYC), summing to 67 s.", "r²SCAN+SOC single point with band energies, 3 runs (8 atoms, 338 k-points, bands at 247 k-points): 52 s to 3.2 min each on 16 vCPUs (Intel Xeon), summing to 5.2 min.", "BoltzTraP2, band interpolation and Boltzmann transport, 4 runs (8 atoms, 10 bands): from 39 s (483 irreducible k-points) to 71 s (935 irreducible k-points) on 4 vCPUs (AMD EPYC), summing to 3.2 min.", "Together these used 2.1 vCPU-hours."]}}